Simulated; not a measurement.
{"material": "amorphous SiO₂/largely crystalline HfO₂ with an oxide layer of 50% Eu and 50% Zr", "family": "dipole layers between amorphous silica and largely crystalline hafnia", "design": {"dopant": "Zr", "codopant": "Eu", "share": 50}, "added_cations_1e14_per_cm2": {"Eu": 3.63, "Zr": 3.63}, "method": "Learned potentials made this structure. NEP89 quenched the two films, and PET-MAD relaxed them, and then, with every mass set to 25 u, melted the middle of the stack at 5000 K, held it at 3200 K for 4.5 ps, cooled it to 1400 K in 9 ps and then to 100 K, and relaxed it. r²SCAN in VASP at 420 eV (PAW, Γ point, dipole correction) then relaxed it for up to 12 steps, towards 0.12 eV/Å. Atoms tagged 0 stayed where the potentials put them, and those tagged 2 moved as one body. A threshold shift is the vacuum step of a blank, which is the same stack with a layer of HfO₂, less this stack's. The learned potential is poor for open 4f shells, so it melted Y in place of Eu, and only the DFT relaxation tells the two apart. There Eu is trivalent, with its 4f electrons held in the core, so their levels are left out of the gap. Our DFT code has no PAW file of Eu, Gd or Yb with 4f in the core, so VASP calculated these cells. The undoped ones are our DFT code's.", "check_against_measurements": "This method missed its check: for six elements, differences between mean shifts were 0.32 V off, where 0.25 was allowed and predicting no change gives 0.44. That supports a large change's direction, and not its size. The other quantities are unchecked. No measured shift was compared for Eu. No measured shift was compared for Zr.", "limits": "There is no silicon channel, gate metal or fixed charge, and the layer was put at the interface by hand. The potentials have no explicit long-range electrostatics. PET-MAD's energies favour large dipoles more than r²SCAN's do, so it probably exaggerates differences between layers. The slab's free faces can set its gap. The melt's height is fixed by an assumed volume for each oxide, which the added thickness mostly repeats.", "note": "This is one small glass. Its step scatters from glass to glass by 0.6 to 1.2 V, depending on the layer, so only the mean of many is a prediction. A state's shares are of its weight inside VASP's PAW spheres, and another division would give other shares.", "zero_of_the_shifts": "The blank only adds HfO₂ to HfO₂, which should shift nothing, yet its vacuum step lies 0.26 ± 0.05 V from that of the stack with no layer, for an unknown cause. So the zero of these shifts is unsure by about that much, and those from the blank were mostly more negative than the measured ones.", "threshold_shift_of_all_cells_V": {"mean": -0.274, "standard_error": 0.07, "cells": 127, "mean_from_the_stack_with_no_layer": -0.013}, "r2SCAN": {"vacuum_step_hafnia_less_silica_eV": 0.365, "slab_gap_eV": 3.684, "highest_filled_state_shares": {"O": 0.94, "Si": 0.0, "Hf": 0.06, "Zr": 0.0, "Eu": 0.0}, "lowest_empty_state_shares": {"O": 0.48, "Si": 0.25, "Hf": 0.01, "Zr": 0.23, "Eu": 0.03}, "threshold_shift_V": -1.661, "largest_force_left_eV_per_angstrom": 0.078, "dopants": {"Eu": {"effective_coordination_number": 5.92, "oxygen_bond_angstrom": 2.35, "share_of_its_oxygens_on_Si": 0.24, "share_of_its_oxygens_on_Hf": 0.76}, "Zr": {"effective_coordination_number": 4.9, "oxygen_bond_angstrom": 2.054, "share_of_its_oxygens_on_Si": 0.3, "share_of_its_oxygens_on_Hf": 0.65}}, "Si_O_Si_bridges": 44, "oxygens_on_one_Si": 8, "O_O_bonds": 0}, "structure_from_the_learned_potentials": {"cell_angstrom": [10.5, 10.5, 29.0], "elements": "O O Si O O O O Si O O O Si O O O Si O Si Si O O O O O O O Si O Si Si O O O Si O O Si O Si O Si O O O O Si O O Si O Si O O O O Si O O Si O O Si Si O O Si Si O Si Si O O O O Hf O O O O O O O O O Hf Hf O Hf Hf O O Hf O Hf O O O Hf O Hf Hf O O O O O O Hf Hf O O O Hf Hf O O Hf O Hf O O Hf O O O Hf O O O O Hf Hf O Hf O O O Hf O O O O Hf Hf Zr Zr Eu O O O O O O O O Zr O Eu O O Eu O O Eu Zr O", "tags": "1000100110000110010010110010011010101111100110011111001110000100111100112212111222122212111221121121212122212211121212112222122111122211211121211111111111111111111111", "positions_angstrom": [[6.283, 8.659, 9.936], [10.329, 9.98, 5.518], [3.38, 1.358, 6.221], [6.757, 5.049, 8.415], [0.773, 9.396, 9.994], [6.169, 8.656, 5.718], [4.841, 9.188, 7.9], [3.55, 8.167, 11.871], [8.147, 3.877, 17.943], [3.032, 5.545, 5.293], [8.821, 7.913, 5.594], [7.364, 7.682, 6.261], [7.902, 3.769, 6.446], [8.51, 7.722, 10.624], [2.514, 2.556, 10.268], [0.332, 0.782, 6.336], [10.494, 8.426, 7.626], [3.815, 2.262, 9.301], [10.331, 9.633, 8.715], [9.469, 2.91, 8.442], [8.75, 4.598, 10.287], [4.723, 3.605, 9.042], [4.781, 6.525, 9.093], [4.767, 1.394, 10.293], [10.488, 4.592, 6.738], [1.016, 7.548, 5.327], [10.003, 3.758, 9.708], [3.54, 8.05, 5.955], [9.413, 3.357, 6.881], [6.088, 9.707, 13.099], [1.671, 3.108, 12.888], [0.295, 0.471, 7.94], [0.01, 2.785, 10.885], [10.304, 8.426, 5.996], [4.71, 8.881, 12.786], [1.853, 0.997, 5.9], [0.909, 9.673, 11.59], [7.468, 8.865, 12.895], [5.688, 1.886, 11.552], [8.069, 4.278, 12.775], [1.43, 2.29, 11.484], [9.912, 2.078, 6.014], [6.963, 6.157, 5.957], [6.112, 5.019, 10.92], [0.745, 4.706, 9.208], [3.625, 4.202, 6.059], [1.872, 6.428, 7.458], [3.656, 6.574, 12.131], [7.78, 8.459, 9.351], [3.739, 8.56, 10.298], [5.471, 5.051, 9.364], [2.235, 3.069, 15.476], [3.558, 1.579, 7.828], [3.666, 2.724, 5.369], [7.012, 2.645, 10.971], [4.891, 8.204, 9.231], [6.21, 0.529, 12.199], [4.324, 0.111, 5.754], [2.386, 6.914, 5.974], [5.187, 4.408, 6.426], [7.48, 7.823, 7.86], [8.792, 8.182, 12.188], [4.714, 9.126, 6.299], [2.556, 3.998, 7.282], [9.964, 9.336, 12.242], [1.176, 3.663, 14.398], [7.564, 4.136, 11.279], [4.932, 2.851, 12.668], [6.7, 4.818, 6.803], [1.29, 4.928, 7.694], [9.285, 6.933, 13.046], [8.746, 9.745, 9.099], [6.394, 5.624, 23.643], [1.144, 8.378, 21.882], [2.853, 2.952, 18.232], [1.136, 5.65, 21.691], [1.052, 5.316, 14.39], [1.522, 1.392, 17.607], [9.938, 6.145, 18.199], [4.648, 8.379, 21.871], [4.647, 0.404, 21.686], [6.394, 0.373, 23.638], [8.239, 9.532, 18.187], [2.892, 5.625, 23.637], [9.897, 9.497, 22.18], [8.142, 1.66, 23.275], [2.893, 4.423, 19.964], [8.143, 6.909, 23.273], [1.078, 0.54, 19.586], [2.906, 1.7, 19.774], [4.613, 7.45, 19.376], [4.644, 1.662, 23.269], [4.643, 3.128, 21.88], [4.62, 0.481, 19.46], [6.391, 4.527, 19.983], [9.894, 8.062, 23.707], [4.533, 4.096, 17.897], [8.139, 0.535, 19.503], [6.392, 8.065, 23.695], [4.666, 5.461, 19.392], [4.644, 6.914, 23.264], [9.908, 9.686, 20.083], [6.392, 2.814, 23.704], [6.359, 1.672, 19.533], [1.14, 3.125, 21.88], [9.891, 5.62, 23.643], [8.15, 8.374, 21.882], [9.904, 8.186, 18.449], [9.889, 4.244, 22.173], [9.891, 2.812, 23.7], [6.227, 6.101, 17.837], [9.896, 4.475, 20.118], [8.256, 5.342, 19.329], [2.89, 4.246, 22.173], [5.937, 10.22, 14.638], [2.897, 8.064, 23.694], [4.56, 9.133, 15.896], [9.897, 0.372, 23.652], [1.041, 5.445, 19.369], [4.589, 7.111, 15.649], [2.891, 2.814, 23.7], [2.897, 9.497, 22.169], [8.15, 0.398, 21.695], [4.645, 5.649, 21.687], [1.143, 7.461, 19.474], [1.142, 1.661, 23.272], [2.898, 0.373, 23.637], [2.526, 8.368, 16.426], [3.196, 0.195, 15.377], [6.308, 9.68, 19.983], [6.404, 2.856, 17.813], [6.394, 4.246, 22.174], [8.14, 3.121, 21.88], [1.141, 6.911, 23.271], [9.856, 1.597, 19.212], [2.787, 6.163, 18.023], [8.141, 5.649, 21.691], [2.821, 8.178, 18.557], [10.055, 8.694, 16.472], [2.947, 9.678, 20.048], [1.139, 0.402, 21.691], [1.128, 3.961, 17.933], [6.4, 9.497, 22.169], [6.043, 5.542, 15.779], [9.191, 5.258, 14.133], [1.294, 10.258, 16.288], [2.618, 6.156, 15.834], [8.08, 7.354, 19.326], [1.16, 9.556, 18.215], [6.188, 5.944, 13.746], [1.333, 0.718, 11.847], [7.766, 1.378, 17.287], [10.15, 0.743, 15.776], [2.072, 8.744, 12.252], [4.082, 4.716, 14.712], [4.779, 5.085, 12.886], [8.046, 5.659, 15.593], [8.262, 10.018, 16.055], [6.505, 8.649, 16.537], [6.065, 3.44, 15.86], [9.923, 2.6, 17.119], [4.474, 9.52, 17.903], [10.112, 3.398, 14.825], [4.264, 2.291, 15.086], [6.421, 8.158, 18.473], [4.504, 1.664, 17.575]]}, "structure_after_r2SCAN": {"cell_angstrom": [10.5, 10.5, 29.0], "elements": "O O Si O O O O Si O O O Si O O O Si O Si Si O O O O O O O Si O Si Si O O O Si O O Si O Si O Si O O O O Si O O Si O Si O O O O Si O O Si O O Si Si O O Si Si O Si Si O O O O Hf O O O O O O O O O Hf Hf O Hf Hf O O Hf O Hf O O O Hf O Hf Hf O O O O O O Hf Hf O O O Hf Hf O O Hf O Hf O O Hf O O O Hf O O O O Hf Hf O Hf O O O Hf O O O O Hf Hf Zr Zr Eu O O O O O O O O Zr O Eu O O Eu O O Eu Zr O", "tags": "1000100110000110010010110010011010101111100110011111001110000100111100112212111222122212111221121121212122212211121212112222122111122211211121211111111111111111111111", "positions_angstrom": [[6.277, 8.659, 9.925], [10.329, 9.98, 5.518], [3.38, 1.358, 6.221], [6.757, 5.049, 8.415], [0.765, 9.308, 9.969], [6.169, 8.656, 5.718], [4.841, 9.188, 7.9], [3.524, 8.023, 11.802], [8.027, 3.637, 17.652], [3.032, 5.545, 5.293], [8.821, 7.913, 5.594], [7.364, 7.682, 6.261], [7.902, 3.769, 6.446], [8.488, 7.693, 10.603], [2.568, 2.444, 10.229], [0.332, 0.782, 6.336], [10.494, 8.426, 7.626], [3.87, 2.223, 9.275], [10.331, 9.633, 8.715], [9.469, 2.91, 8.442], [8.793, 4.59, 10.277], [4.723, 3.605, 9.042], [4.802, 6.518, 9.072], [4.872, 1.278, 10.109], [10.488, 4.592, 6.738], [1.016, 7.548, 5.327], [10.036, 3.734, 9.71], [3.54, 8.05, 5.955], [9.413, 3.357, 6.881], [6.072, 9.612, 12.977], [1.805, 2.918, 12.798], [0.295, 0.471, 7.94], [0.061, 2.719, 10.84], [10.304, 8.426, 5.996], [4.725, 8.71, 12.707], [1.853, 0.997, 5.9], [0.905, 9.55, 11.567], [7.486, 8.769, 12.955], [5.81, 1.734, 11.365], [8.086, 4.072, 12.704], [1.47, 2.156, 11.407], [9.912, 2.078, 6.014], [6.963, 6.157, 5.957], [6.153, 4.931, 10.87], [0.772, 4.685, 9.208], [3.625, 4.202, 6.059], [1.872, 6.428, 7.458], [3.602, 6.43, 11.979], [7.776, 8.46, 9.351], [3.713, 8.526, 10.258], [5.475, 5.04, 9.355], [2.253, 2.895, 15.372], [3.558, 1.579, 7.828], [3.666, 2.724, 5.369], [7.107, 2.54, 10.786], [4.891, 8.196, 9.22], [6.305, 0.333, 11.968], [4.324, 0.111, 5.754], [2.386, 6.914, 5.974], [5.187, 4.408, 6.426], [7.48, 7.823, 7.86], [8.79, 8.076, 12.182], [4.714, 9.126, 6.299], [2.556, 3.998, 7.282], [9.966, 9.227, 12.236], [1.188, 3.421, 14.262], [7.586, 4.035, 11.206], [5.022, 2.672, 12.445], [6.7, 4.818, 6.803], [1.29, 4.928, 7.694], [9.279, 6.779, 12.949], [8.744, 9.746, 9.095], [6.252, 5.304, 23.244], [1.002, 8.058, 21.483], [2.696, 2.671, 17.841], [0.994, 5.33, 21.292], [1.029, 5.071, 14.174], [1.359, 1.118, 17.274], [9.809, 5.871, 17.885], [4.506, 8.06, 21.472], [4.505, 0.085, 21.287], [6.253, 0.054, 23.239], [8.107, 9.218, 17.794], [2.75, 5.306, 23.238], [9.755, 9.178, 21.781], [8.001, 1.341, 22.876], [2.751, 4.086, 19.61], [8.001, 6.59, 22.874], [0.948, 0.247, 19.222], [2.779, 1.387, 19.374], [4.522, 7.188, 19.032], [4.502, 1.343, 22.87], [4.501, 2.809, 21.481], [4.493, 0.206, 19.105], [6.234, 4.166, 19.548], [9.752, 7.743, 23.308], [4.362, 3.845, 17.527], [7.987, 0.224, 19.116], [6.25, 7.745, 23.295], [4.489, 5.205, 19.049], [4.502, 6.595, 22.865], [9.766, 9.359, 19.69], [6.25, 2.495, 23.305], [6.202, 1.374, 19.25], [0.998, 2.806, 21.48], [9.749, 5.301, 23.244], [8.008, 8.055, 21.483], [9.777, 7.904, 18.082], [9.747, 3.925, 21.774], [9.749, 2.493, 23.301], [6.089, 5.818, 17.512], [9.772, 4.169, 19.741], [8.141, 5.086, 19.015], [2.749, 3.926, 21.774], [5.782, 10.244, 14.448], [2.756, 7.744, 23.295], [4.389, 8.826, 15.567], [9.756, 0.052, 23.253], [0.918, 5.179, 19.057], [4.502, 6.81, 15.316], [2.75, 2.494, 23.301], [2.755, 9.177, 21.77], [8.008, 0.079, 21.296], [4.503, 5.33, 21.288], [1.006, 7.188, 19.101], [1.0, 1.341, 22.873], [2.757, 0.053, 23.237], [2.441, 8.034, 16.148], [3.03, -0.14, 15.056], [6.192, 9.386, 19.597], [6.27, 2.683, 17.658], [6.252, 3.926, 21.775], [7.999, 2.802, 21.481], [0.999, 6.592, 22.872], [9.727, 1.279, 18.932], [2.725, 5.9, 17.872], [8.0, 5.329, 21.292], [2.705, 7.926, 18.249], [9.965, 8.426, 16.106], [2.815, 9.389, 19.686], [0.998, 0.083, 21.292], [1.032, 3.766, 17.57], [6.259, 9.178, 21.77], [6.02, 5.266, 15.518], [9.24, 5.069, 14.006], [1.13, 9.952, 15.944], [2.603, 5.749, 15.677], [7.942, 7.078, 18.957], [1.036, 9.27, 17.866], [6.159, 5.717, 13.501], [1.335, 0.593, 11.77], [7.63, 1.118, 17.107], [10.028, 0.497, 15.425], [2.062, 8.614, 12.216], [4.126, 4.388, 14.503], [4.708, 4.873, 12.704], [8.024, 5.445, 15.4], [8.11, 9.801, 15.667], [6.34, 8.362, 16.129], [6.104, 3.202, 15.661], [9.772, 2.348, 16.854], [4.349, 9.249, 17.548], [10.117, 3.141, 14.587], [4.328, 1.948, 14.901], [6.297, 7.886, 18.091], [4.422, 1.401, 17.24]]}, "run_times": ["melt and quench of 2 cells with the learned potential PET-MAD, 64 runs (166 atoms): 3,130 to 5,239 s each on 4 vCPUs (AMD EPYC, Intel Xeon).", "r²SCAN relaxation in VASP, 128 runs (166 atoms): 823 to 12,157 s each on 16 vCPUs (AMD EPYC, Intel Xeon).", "HSE06 single point in VASP, 4 runs (166 atoms): 1,653 to 2,322 s each on 16 vCPUs (AMD EPYC, Intel Xeon)."]}